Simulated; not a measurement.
{"formula": "Na3RuH7", "space_group": "P4_2/mnm", "property": "dielectric response", "method": {"name": "r²SCAN perturbation theory, at 0 K", "program": "dft", "known_error": "In our tests against measurements, in r²SCAN, electronic permittivities under 5, in transition metals' compounds, were typically 10% off (4 crystals), and static ones under 20 were 4% off (85, mostly measured at room temperature)."}, "notes": ["The indices and the reflectance, at normal incidence, hold well below the gap and above the vibrations, and the polarisability is by Clausius and Mossotti's relation. A single permittivity is a mean over directions, and the single index and the reflectance follow from the mean electronic permittivity. The principal indices are listed lowest first, and the birefringence is their spread.", "Tensors have x along a and y in the plane of a and b, and a Born tensor is that of the atom at its site's listed position, with a row for each direction of the field. An element's sites are numbered in the structure's order.", "The listed frequencies are harmonic, at Γ and transverse, with each degenerate set given once. Stability away from Γ wasn't calculated.", "The remaining notes are on the crystal's structure and ground state.", "The gap in r²SCAN is typically 20 to 30% too narrow, by our tests."], "caution": "Some of these results are doubtful; see the notes after them.", "values": {"static_permittivity": 9.08, "electronic_permittivity": 3.2, "ionic_permittivity": 5.88, "refractive_index": 1.79, "principal_refractive_indices": [1.781, 1.781, 1.801], "birefringence": 0.02, "reflectance_below_the_gap": 0.08, "electronic_polarisability_Å3_per_formula_unit": 11.9, "static_permittivity_tensor": [[8.24, 0, 0], [0, 8.24, 0], [0, 0, 10.8]], "electronic_permittivity_tensor": [[3.17, 0, 0], [0, 3.17, 0], [0, 0, 3.24]], "born_charges_e": [{"site": "Na1", "mean": 1.03, "tensor": [[1.1, -0.07, 0], [-0.07, 1.1, 0], [0, 0, 0.91]]}, {"site": "Na2", "mean": 1.05, "tensor": [[0.83, 0, 0], [0, 1.18, 0], [0, 0, 1.13]]}, {"site": "Ru", "mean": -1.6, "tensor": [[-1.5, 0.22, 0], [0.22, -1.5, 0], [0, 0, -1.79]]}, {"site": "H1", "mean": -0.1, "tensor": [[-0.3, 0.43, 0], [0.43, -0.3, 0], [0, 0, 0.3]]}, {"site": "H2", "mean": -0.41, "tensor": [[-0.7, -0.64, 0], [-0.63, -0.56, 0], [0, 0, 0.04]]}, {"site": "H3", "mean": -0.13, "tensor": [[0.15, -0.01, -0.22], [-0.01, 0.15, -0.22], [-0.25, -0.25, -0.7]]}, {"site": "H4", "mean": -0.18, "tensor": [[-0.17, -0.28, 0.32], [-0.28, -0.17, 0.32], [0.35, 0.35, -0.18]]}], "infrared_active_frequencies_cm-1": [97, 100, 118, 139, 143, 159, 182, 196, 226, 391, 494, 630, 683, 712, 764, 808, 856, 874, 977, 1006, 1381, 1715, 1792, 1797, 1907, 1970, 2083], "permittivity_that_each_adds": [0.41, 1.26, 0.71, 1.02, 0.0, 0.09, 1.22, 0.49, 0.07, 0.08, 0.0, 0.01, 0.01, 0.07, 0.06, 0.01, 0.0, 0.04, 0.0, 0.0, 0.22, 0.0, 0.05, 0.04, 0.0, 0.02, 0.0], "other_optical_frequencies_cm-1": [28, 62, 73, 86, 88, 92, 95, 95, 121, 125, 125, 128, 129, 143, 152, 156, 163, 171, 171, 188, 194, 195, 198, 220, 256, 315, 327, 340, 378, 381, 489, 494, 630, 630, 639, 643, 643, 680, 687, 702, 710, 757, 783, 783, 784, 784, 808, 822, 855, 856, 870, 883, 974, 977, 1009, 1011, 1389, 1485, 1722, 1727, 1770, 1795, 1802, 1844, 1903, 1917, 1968, 1969, 2082, 2084], "highest_polar_longitudinal_frequency_cm-1": 2083}, "structure": {"cell": {"a": 9.477, "c": 5.244}, "sites": [["Na", "4f", 0.1158, 0.1158, 0], ["Na", "8i", 0.2003, 0.4663, 0], ["Ru", "4g", 0.2018, 0.7982, 0], ["H", "4g", 0.3248, 0.6752, 0], ["H", "8i", 0.0688, 0.6747, 0], ["H", "8j", 0.2577, 0.2577, 0.207], ["H", "8j", 0.3955, 0.3955, 0.3027]], "relaxed_in": "r²SCAN", "starting_structure": "a measured one, of the deuterated compound, from the Crystallography Open Database"}, "ground_state": {"method": "r²SCAN", "program": "dft", "energy_above_hull_meV_per_atom": 0, "magnetic_order": "none"}, "notes_on_the_results": {"notes": ["Of the 5.88 that the ions add to the mean permittivity, 1.26 comes from the vibration at 100 cm⁻¹ (kinetic energy 72% Na and 20% Ru), 1.22 from that at 182 cm⁻¹ (77% Na and 22% Ru) and 1.02 from that at 139 cm⁻¹ (83% Na and 16% Ru). The lowest vibration that adds 0.1 or more is at 97 cm⁻¹ (88% Na and 10% Ru), and adds 0.41. The polar vibrations' mean frequency, weighted by what each adds and taken over inverse squares, is 134 cm⁻¹.", "The lowest optical vibration's kinetic energy is 59% Ru and 38% Na, and the highest one's 100% H.", "The lowest vibration at Γ, at 28 cm⁻¹, is too near zero to tell whether the crystal would distort.", "The structure's symmetry forbids piezoelectricity."]}, "run_times": {"this_property": ["r²SCAN DFPT Γ-point phonons, permittivity and Born charges with their ground state (44 atoms, 45 k-points, further k-points of its own for the field's response): 77 s on 16 vCPUs (AMD EPYC)."]}}